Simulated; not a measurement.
{"formula": "C11H16Cl2CuN4", "space_group": "P-1", "property": "effective masses", "method": {"name": "r²SCAN+rVV10 without spin–orbit coupling or phonons, as the bare bands' conductivity masses, averaged over each edge's carriers at 300 K", "program": "The DFT code and BoltzTraP2 26.3.1", "known_error": "We have no test on magnets or on bands as narrow as its electrons' and holes', whose masses depend strongly on the functional, and whose real carriers often hop as small polarons."}, "notes": ["A carrier's mass is the harmonic mean over directions.", "The distance to the next band is the least at one k-point, among the states within 0.1 eV of the edge.", "The moments are held in their order, which a real crystal may have lost at 300 K. Another order, even of nearly the same energy, can halve or double a heavy mass.", "Values are capped at 50 mₑ. A heavier mass is only rough, and the interpolation's noise can make it far too light.", "Coordinates of k are in the reciprocal axes of the conventional cell.", "The remaining notes are on the crystal's structure and ground state.", "r²SCAN binds monovalent Cu in halides too weakly against divalent Cu and the metal, by 0.3 to 0.5 eV for each Cu atom in our tests against measurement. So it makes the real CuCl, CuBr and CuI unstable, and halides with less Cu too stable.", "Without a U, the gap in r²SCAN+rVV10 of a compound with moments on an open d shell can be several times too narrow.", "r²SCAN+rVV10 can choose the wrong magnetic order, or give one to a crystal that really has none."], "caution": "Some of these results are doubtful; see the notes after them.", "structure": {"cell": {"a": 8.645, "b": 8.741, "c": 9.554, "alpha": 80.71, "beta": 63.15, "gamma": 86.55}, "sites": [["N", "2i", 0.0609, 0.1352, 0.1824], ["N", "2i", 0.2248, 0.1422, 0.1615], ["N", "2i", 0.2397, 0.7163, 0.6392], ["N", "2i", 0.4008, 0.7137, 0.628], ["H", "2i", -0.004, 0.4108, 0.7017], ["H", "2i", 0.0381, 0.3924, 0.3576], ["H", "2i", 0.0681, 0.823, 0.0979], ["H", "2i", 0.0946, 0.4615, 0.156], ["H", "2i", 0.1605, 0.6908, 0.9606], ["H", "2i", 0.1895, 0.8925, 0.8934], ["H", "2i", 0.2159, 0.2528, 0.7139], ["H", "2i", 0.2559, 0.0971, 0.2512], ["H", "2i", 0.2861, 0.3742, 0.4212], ["H", "2i", 0.3385, 0.5745, 0.3571], ["H", "2i", 0.3856, 0.4474, 0.2173], ["H", "2i", 0.4271, 0.2562, 0.6925], ["H", "2i", 0.4017, 0.8095, 0.1614], ["H", "2i", 0.4388, 0.6723, 0.033], ["H", "2i", 0.4392, 0.8716, 0.9628], ["H", "2i", 0.4725, 0.8138, 0.5924], ["Cu", "2i", 0.1313, 0.9169, 0.6031], ["C", "2i", 0.0006, 0.5294, 0.7218], ["C", "2i", 0.0634, 0.1919, 0.0425], ["C", "2i", 0.0971, 0.8031, 0.9786], ["C", "2i", 0.1773, 0.5706, 0.6943], ["C", "2i", 0.2342, 0.236, 0.9302], ["C", "2i", 0.2971, 0.3004, 0.758], ["C", "2i", 0.3035, 0.4738, 0.716], ["C", "2i", 0.3343, 0.2006, 0.0114], ["C", "2i", 0.3823, 0.4581, 0.3312], ["C", "2i", 0.4448, 0.5711, 0.6731], ["C", "2i", 0.4764, 0.7874, 0.0394], ["Cl", "2i", 0.01, 0.1571, 0.5775], ["Cl", "2i", 0.3873, 0.9965, 0.3867]], "relaxed_in": "r²SCAN+rVV10", "starting_structure": "a measured one from the Crystallography Open Database"}, "values": {"electron_mass_mₑ": "over 50", "electron_masses_by_direction_mₑ": {"at 4° from [10−1]": "over 50", "at 24° from [01−1]": "over 50", "at 6° from [111]": "over 50"}, "electron_density_of_states_mass_mₑ": 17, "effective_density_of_conduction_states_at_300_K_per_cm3": 1.8e+21, "conduction_bottom_at": "zone-boundary point k = (0, 0.5, 0.5)", "distance_to_the_next_conduction_band_of_its_spin_eV": 2.87, "hole_mass_mₑ": 25, "hole_masses_by_direction_mₑ": {"at 16° from [01−1]": 12, "at 12° from the normal to the bc plane": 48, "at 14° from [011]": "over 50"}, "hole_density_of_states_mass_mₑ": 14, "effective_density_of_valence_states_at_300_K_per_cm3": 1.3e+21, "valence_top_at": "zone-boundary point k = (0, 0.5, 0)", "distance_to_the_next_valence_band_of_its_spin_eV": 0.12}, "ground_state": {"method": "r²SCAN+rVV10", "program": "dft", "energy_above_hull_meV_per_atom": 184, "magnetic_order": "antiferromagnetic", "kind_of_order_is_decided_in_this_method": false}, "notes_on_the_results": {"notes": ["Electrons, whose edge lies at the zone-boundary point k = (0, 0.5, 0.5): 71 mₑ at 4° from [10−1], 100 at 24° from [01−1] and 1400 at 6° from [111], with a harmonic mean of 120. Their density-of-states mass, with all bands and valleys, is 17.3 mₑ. At the edge's own wavevector, the next band of its spin lies 3.10 eV higher. Among the states within 0.1 eV of the edge, that vertical distance falls to about 2.87 eV.", "Holes, whose edge lies at the zone-boundary point k = (0, 0.5, 0): 11.5 mₑ at 16° from [01−1], 48.4 at 12° from the normal to the bc plane and 69 at 14° from [011], with a harmonic mean of 24.6. Their density-of-states mass, with all bands and valleys, is 13.8 mₑ. At the edge's own wavevector, the next band of its spin lies 0.22 eV lower. Among the states within 0.1 eV of the edge, that vertical distance falls to about 0.12 eV.", "HSE06 puts the valence top at zone-boundary point k = (0, 0.5, 0.5), so the holes' masses may differ from these.", "The gap of these bands, 1.57 eV, is well under HSE06's, 3.20, but HSE06 can overstate the gaps of such compounds, so either may be the nearer.", "The remaining notes are on the crystal's structure and ground state.", "The magnetic order is undecided, since the lowest states are too close to rank with confidence.", "The gap depends on the order: in r²SCAN+rVV10 and on the same k-points, another state, with a net moment of 1.0 μB per formula unit, has a gap that is 0.10 eV narrower."]}, "run_times": {"this_property": ["r²SCAN+rVV10 single point with band energies, 5 runs (68 atoms, 72 k-points, spin-polarised): from 90 s (bands at 1 k-point) to 6.9 min (bands at 320 k-points) on 16 vCPUs (AMD EPYC), summing to 21 min.", "BoltzTraP2, band interpolation and Boltzmann transport (68 atoms, 12 bands, 181 irreducible k-points): 3 s on 4 vCPUs (AMD EPYC).", "Together these used 5.6 vCPU-hours."]}}